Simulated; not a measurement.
{"formula": "Ti6C5", "space_group": "C2/m", "property": "plasma frequency and Fermi velocity", "method": {"name": "r²SCAN", "program": "The DFT code and BoltzTraP2 26.3.1", "known_error": "In our tests on 28 metals, its plasma frequencies missed the measured ones by 13% in the median and were mostly too high, most of all in the magnets Fe and FeSn, at 1.7 and 2.6 times the measured."}, "notes": ["BoltzTraP2 interpolated the bands from 464 irreducible k-points. The sums over the Fermi surface are at 300 K, without spin–orbit coupling. The plasma frequency is Drude's, unscreened. All electrons are taken to have one mean free path λ, which isn't calculated. Correlations that make electrons heavier are left out."], "structure": {"cell": {"a": 5.316, "b": 9.181, "c": 5.313, "beta": 109.61}, "sites": [["Ti", "4i", 0.2369, 0, 0.7637], ["Ti", "8j", 0.2389, 0.1755, 0.2455], ["C", "2a", 0, 0, 0], ["C", "4g", 0, 0.3333, 0], ["C", "4h", 0, 0.1667, 0.5]], "relaxed_in": "r²SCAN", "starting_structure": "a calculated one, made by putting other elements into a structure from the Materials Project or the Crystallography Open Database and relaxing it with the learned potential PET-OMat"}, "values": {"plasma_frequency_eV": 3.35, "rms_fermi_velocity_1e5_m_per_s": 4.16, "resistivity_times_mean_free_path_1e-16_ohm_m2": 19.1, "lowest_plasma_frequency_eV": 2.86, "highest_plasma_frequency_eV": 3.75, "resistivity_times_mean_free_path_along_best_axis_1e-16_ohm_m2": 15.5, "resistivity_times_mean_free_path_along_worst_axis_1e-16_ohm_m2": 25.4}, "ground_state": {"method": "r²SCAN", "program": "dft", "energy_above_hull_meV_per_atom": 0, "magnetic_order": "none"}, "notes_on_the_results": {"notes": ["The plasma frequency is 3.75 eV along b, 3.39 at 22° from a and 2.86 at 22° from the normal to the ab plane, with a root mean square of 3.35.", "The resistivity times λ is 15.5 × 10⁻¹⁶ Ω m² along b, 18.7 at 19° from a and 25.4 at 19° from the normal to the ab plane, with a harmonic mean of 19.1."]}, "run_times": {"this_property": ["r²SCAN single point with band energies, 3 runs (11 atoms, 448 k-points): from 8 s (bands at 165 k-points) to 13 s (bands at 464 k-points) on 16 vCPUs, summing to 30 s.", "BoltzTraP2, band interpolation and Boltzmann transport, 2 runs (11 atoms, 3 bands): 3 s (165 irreducible k-points) and 3 s (464 irreducible k-points) on 4 vCPUs (AMD EPYC).", "Together these used 8.4 vCPU-minutes."]}}